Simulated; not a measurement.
{"series": "Ru(cyclo[CH2CHCHCHCHCH])(cymene)* → Ru(cymene)* + cyclo[CH2CHCHCHCHCH]* (cymene is p-cymene, C10H14), on the clean faces of conductors", "what_changes": "the face", "about": "These values are gathered from the members' own records, and the series may have further members that aren't given here. A pair of members is compared in the methods that have both. The methods disagree on it if two put it in opposite orders, each by more than any stated margin, and it's otherwise too close to tell if one is within that margin. Signs are counted likewise. A percentage is null where the mean size is within the margin. Agreement between methods doesn't show that they're right.", "quantities": [{"quantity": "the reaction's energy, in eV", "methods_and_checks": ["Plane-wave PAW DFT. rev-vdW-DF2 made the structures and vibrations, from starts that learned potentials proposed, and r²SCAN+rVV10, optB88-vdW and RPBE are single points on those structures. optB88-vdW is close kin to rev-vdW-DF2, so their agreement shows little, and RPBE has no dispersion, so it binds large fragments too weakly. A star marks what is adsorbed. Each fragment is alone in its cell on a clean face, where a film that grows is crowded and rough. Energies are electronic, with no zero-point energy unless they say so. Against 9 binding energies of H, O and small molecules on Ru, Rh and Ir, derived from measurements, the mean absolute error was 0.33 eV (29% of the mean size) in rev-vdW-DF2, 0.49 (43%) in r²SCAN+rVV10, 0.33 (29%) in optB88-vdW and 0.29 (25%) in RPBE. In rev-vdW-DF2, all of them were too strong. RPBE's error is mostly that of NH₃ and two alkanes, which it binds too weakly or not at all. In rev-vdW-DF2, 7 differences between them of over 0.2 eV (0.61 on average) were 25% off, and 100% had the right sign. So rev-vdW-DF2 missed our pass mark (0.2 eV and 25%, with differences under 50% off and 85% right in sign). Trends between faces are barely tested. No measured case had a halogen, a precursor or a large ligand, or was on Mo or a compound. In all 26 whole reactions that were checked against tabulated enthalpies (of metal halides, carbonyls and RuO₄), all four methods put the way from the gaseous precursor to the film too far uphill, by a mean 1.6 to 1.9 eV a molecule (47% to 57% of the mean size). Their spread doesn't show this error, and how it's shared among the steps is unknown."], "members": [{"member": "Ru(0001)", "note": "Ru(cyclo[CH2CHCHCHCHCH])(cymene)* has a ring that lies on the slab, and holds its Ru by only one carbon, so it's well on the way to splitting.", "rev-vdW-DF2": -0.69, "r²SCAN+rVV10": -0.6, "optB88-vdW": -0.94, "RPBE": -1.9}, {"member": "Ru(10-11)", "note": "Ru(cyclo[CH2CHCHCHCHCH])(cymene)* has a ring that lies on the slab, and holds its Ru by only one carbon, so it's well on the way to splitting.", "rev-vdW-DF2": -0.47, "r²SCAN+rVV10": -0.4, "optB88-vdW": -0.76, "RPBE": -1.51}, {"member": "Ru(10-15)", "note": "Ru(cyclo[CH2CHCHCHCHCH])(cymene)* has a ring that lies on the slab, and holds its Ru by only one carbon, so it's well on the way to splitting. Ru(cymene)* has a ring that lies on the slab, and holds its Ru by only one carbon, so it's well on the way to splitting.", "rev-vdW-DF2": -0.61, "r²SCAN+rVV10": -0.73, "optB88-vdW": -0.62, "RPBE": -0.77}], "agreement": {"margin": 0.05, "all methods but RPBE": {"on_each_member's_sign": {"agree": 3, "disagree": 0}, "on_each_pair's_order": {"agree": 1, "disagree": 2}}, "all methods": {"on_each_member's_sign": {"agree": 3, "disagree": 0}, "on_each_pair's_order": {"agree": 1, "disagree": 2}}, "r²SCAN+rVV10 against rev-vdW-DF2": {"on_each_member's_sign": {"agree": 3, "disagree": 0}, "on_each_pair's_order": {"agree": 2, "disagree": 1}, "mean_difference": 0.0133, "mean_absolute_difference_as_percent_of_the_mean_size": 15.8, "mean_absolute_difference_in_changes_between_members_as_percent_of_their_mean_size": 95.5}, "optB88-vdW against rev-vdW-DF2": {"on_each_member's_sign": {"agree": 3, "disagree": 0}, "on_each_pair's_order": {"agree": 2, "disagree": 1}, "mean_difference": -0.183, "mean_absolute_difference_as_percent_of_the_mean_size": 31.1, "mean_absolute_difference_in_changes_between_members_as_percent_of_their_mean_size": 127.3}, "RPBE against rev-vdW-DF2": {"on_each_member's_sign": {"agree": 3, "disagree": 0}, "on_each_pair's_order": {"agree": 2, "disagree": 1}, "mean_difference": -0.803, "mean_absolute_difference_as_percent_of_the_mean_size": 136.2, "mean_absolute_difference_in_changes_between_members_as_percent_of_their_mean_size": 477.3}}}, {"quantity": "the barrier, as the rise from the reactants to the highest of them, the top and the products, in eV", "methods_and_checks": ["Plane-wave PAW DFT. rev-vdW-DF2 made the structures and vibrations, from starts that learned potentials proposed, and r²SCAN+rVV10, optB88-vdW and RPBE are single points on those structures. optB88-vdW is close kin to rev-vdW-DF2, so their agreement shows little, and RPBE has no dispersion, so it binds large fragments too weakly. A star marks what is adsorbed. Each fragment is alone in its cell on a clean face, where a film that grows is crowded and rough. Energies are electronic, with no zero-point energy unless they say so. Against 15 barriers of small molecules on Ru, Rh, Ir and NiAl, derived from measurements (three are those of functionals that match molecular beams, one of them RPBE), the mean absolute error was 0.41 eV (46% of the mean size) in rev-vdW-DF2, 0.50 (55%) in r²SCAN+rVV10, 0.35 (39%) in optB88-vdW and 0.16 (18%) in RPBE. On average rev-vdW-DF2 put the 7 from the gas 0.56 eV (77%) too low, the 5 splittings on the surface 0.29 eV (31%) too low and the 3 recombinations 0.28 eV (22%) too high. In rev-vdW-DF2, 29 differences between them of over 0.2 eV (0.87 on average) were 58% off, and 86% had the right sign. So rev-vdW-DF2 missed our pass mark (0.2 eV and 25%, with differences under 50% off and 85% right in sign). RPBE met it. Trends between faces are barely tested. No measured case had a halogen, a precursor or a large ligand, or was on Mo or a silicide. In all 26 whole reactions that were checked against tabulated enthalpies (of metal halides, carbonyls and RuO₄), all four methods put the way from the gaseous precursor to the film too far uphill, by a mean 1.6 to 1.9 eV a molecule (47% to 57% of the mean size). Their spread doesn't show this error, and how it's shared among the steps is unknown."], "members": [{"member": "Ru(0001)", "note": "Ru(cyclo[CH2CHCHCHCHCH])(cymene)* has a ring that lies on the slab, and holds its Ru by only one carbon, so it's well on the way to splitting. ", "r²SCAN+rVV10": 1.17, "optB88-vdW": 0.66, "RPBE": 0.0}, {"member": "Ru(10-11)", "note": "On the lowest proposed path DFT couldn't converge this step's saddle, so the barrier is only an estimate, which may be too high or too low. Ru(cyclo[CH2CHCHCHCHCH])(cymene)* has a ring that lies on the slab, and holds its Ru by only one carbon, so it's well on the way to splitting.", "rev-vdW-DF2": 0.13, "r²SCAN+rVV10": 0.18, "optB88-vdW": 0.07, "RPBE": 0.0}, {"member": "Ru(10-15)", "note": "Ru(cyclo[CH2CHCHCHCHCH])(cymene)* has a ring that lies on the slab, and holds its Ru by only one carbon, so it's well on the way to splitting. Ru(cymene)* has a ring that lies on the slab, and holds its Ru by only one carbon, so it's well on the way to splitting.", "rev-vdW-DF2": 0.38, "r²SCAN+rVV10": 0.43, "optB88-vdW": 0.3, "RPBE": 0.23}]}]}